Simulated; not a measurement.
{"formula": "Rb5KF7", "space_group": "Cmcm", "property": "magnetic ground state among collinear orders", "method": {"name": "r²SCAN", "program": "dft", "known_error": "On insulators without a U in our tests, it told rightly whether a magnet has a net moment or is an antiferromagnet in 124 of 135, missed measured ordered moments by 0.4 μB on average, and gave an order to 9 of 22 that really have none. Its competing phases and elements may have used any of our builds. Put on one zero, their energies agreed within 0.13 meV per atom in nine of ten, but about one magnetic run in fifty ended in another state."}, "notes": ["The moments are spins alone, and a site's is that within a sphere whose radius is about 0.4 of its atom's shortest bond.", "A label such as F3 counts that element's sites, in the structure's order.", "Where the moments lie on non-metals, the gap in r²SCAN can be far narrower than a hybrid functional's."], "caution": "Some of these results are doubtful; see the notes after them.", "structure": {"cell": {"a": 3.99, "b": 13.438, "c": 21.396}, "sites": [["Rb", "4a", 0, 0, 0], ["Rb", "8f", 0, 0.273, 0.0795], ["Rb", "8f", 0, 0.4691, 0.6554], ["K", "4c", 0, 0.805, 0.25], ["F", "4c", 0, 0.4131, 0.25], ["F", "8f", 0, 0.0966, 0.6135], ["F", "8f", 0, 0.1733, 0.2038], ["F", "8f", 0, 0.3633, 0.5401]], "relaxed_in": "r²SCAN", "starting_structure": "a calculated one from the Alexandria database"}, "values": {"magnetic_order": "ferromagnetic", "kind_of_order_is_decided_in_this_method": false, "net_moment_μB_per_formula_unit": 1.0, "magnetisation_T": 0.041, "site_moments_μB": {"F3": 0.48}}, "ground_state": {"method": "r²SCAN", "program": "dft", "energy_above_hull_meV_per_atom": 44}, "notes_on_the_results": {"notes": ["The lowest orders that were compared lie within 1 meV per magnetic atom of each other, so in this method the crystal would order only below about 10 K, if at all, unless other pairs of spins couple more strongly.", "The magnetic order is undecided, since the lowest states are too close to rank with confidence. One of them has opposed spins and no net moment, and the values are for another.", "This is the lowest state found from 13 collinear starts. With the full k-points, and relaxed only where that promised a gain, the best other state, in which the share of F3–F3 pairs that are opposed is none at 3.99 Å, none at 7.01 Å and all at 9.18 Å, lies within 0.1 meV per magnetic atom of it. The atoms that count as magnetic here are 2/7 of the F."]}}